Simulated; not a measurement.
{"formula": "KHgMnBr6", "space_group": "P-31c", "property": "plasma frequency and Fermi velocity", "method": {"name": "r²SCAN+U+rVV10 (U = 1.7 eV on Mn)", "program": "The DFT code and BoltzTraP2 26.3.1", "known_error": "In our tests on 28 metals, its plasma frequencies missed the measured ones by 13% in the median and were mostly too high, most of all in the magnets Fe and FeSn, at 1.7 and 2.6 times the measured."}, "notes": ["BoltzTraP2 interpolated the bands from 126 irreducible k-points. The sums over the Fermi surface are at 300 K, without spin–orbit coupling. The plasma frequency is Drude's, unscreened. All electrons are taken to have one mean free path λ, which isn't calculated. Correlations that make electrons heavier are left out.", "These figures depend on the U, and this method can leave a real Mott insulator metallic.", "These are the figures of the magnetic order that is given, and can change much with that order.", "The remaining notes are on the crystal's structure and ground state.", "r²SCAN+U+rVV10 can choose the wrong magnetic order, or give one to a crystal that really has none."], "caution": "Some of these results are doubtful; see the notes after them.", "structure": {"cell": {"a": 6.971, "c": 13.8}, "sites": [["K", "2b", 0, 0, 0], ["Hg", "2c", "1/3", "2/3", 0.25], ["Mn", "2d", "2/3", "1/3", 0.25], ["Br", "12i", 0.0205, 0.3857, 0.6366]], "relaxed_in": "r²SCAN+U+rVV10 (U = 1.7 eV on Mn)", "starting_structure": "a calculated one from the Alexandria database"}, "values": {"plasma_frequency_eV": 0.51, "rms_fermi_velocity_1e5_m_per_s": 0.71, "resistivity_times_mean_free_path_1e-16_ohm_m2": 150, "lowest_plasma_frequency_eV": 0.13, "highest_plasma_frequency_eV": 0.61, "resistivity_times_mean_free_path_along_best_axis_1e-16_ohm_m2": 104, "resistivity_times_mean_free_path_along_worst_axis_1e-16_ohm_m2": null, "spin_polarisation_of_current_percent": 100}, "ground_state": {"method": "r²SCAN+U+rVV10", "program": "dft", "energy_above_hull_meV_per_atom": 95, "magnetic_order": "ferromagnetic", "kind_of_order_is_decided_in_this_method": false}, "notes_on_the_results": {"notes": ["The plasma frequency is 0.61 eV in the ab plane and 0.13 along c, with a root mean square of 0.51.", "The resistivity times λ is 104 × 10⁻¹⁶ Ω m² in the ab plane and 1300 along c, with a harmonic mean of 150. A product of over 999 isn't given as a value, since it is only rough, and the k-mesh's noise can make it far too low.", "The mean plasma frequency is 0.51 eV for the majority spin and 0.00 eV for the minority spin, which add in squares. In these sums the two spins have 0.63 and 0.00 states per eV and atom. With one relaxation time, the current's spin polarisation is 100%, in favour of the majority spin.", "A plasma frequency under 0.2 eV may be mostly the k-mesh's noise.", "The remaining notes are on the crystal's structure and ground state.", "The magnetic order is undecided, since the lowest states are too close to rank with confidence.", "The Mn ions lie on a symmetry axis and, by a rough count from the net moment, may have their d level partly filled. Uniform strains that split it led to no clearly lower state, but no run started from a Jahn–Teller distortion that alternates from ion to ion. So r²SCAN+U+rVV10 could have missed a gap that needs such a distortion, or an order of the orbitals or charges.", "The crystal comes out as a metal with its U, which suits insulators: a U favours moments, and an order of charges or orbitals that would open a gap can be missed."]}, "run_times": {"this_property": ["r²SCAN+U+rVV10 single point with band energies, 5 runs (18 atoms, 196 k-points, spin-polarised): from 47 s (bands at 28 k-points) to 2.3 min (bands at 320 k-points) on 16 vCPUs (Intel Xeon), summing to 7.2 min.", "BoltzTraP2, band interpolation and Boltzmann transport, 3 runs (18 atoms, 12 bands): from 3 s (28 irreducible k-points) to 6 s (126 irreducible k-points) on 4 vCPUs (Intel Xeon), summing to 12 s.", "Together these used 1.9 vCPU-hours."]}}